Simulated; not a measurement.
{"material": "amorphous SiO₂/largely crystalline HfO₂ with an oxide layer of 50% Al and 50% Zr", "family": "dipole layers between amorphous silica and largely crystalline hafnia", "design": {"dopant": "Al", "codopant": "Zr", "share": 50}, "added_cations_1e14_per_cm2": {"Al": 3.63, "Zr": 3.63}, "method": "Learned potentials made this structure. NEP89 quenched the two films, and PET-MAD relaxed them, and then, with every mass set to 25 u, melted the middle of the stack at 5000 K, held it at 3200 K for 4.5 ps, cooled it to 1400 K in 9 ps and then to 100 K, and relaxed it. r²SCAN at 500 eV (PAW, Γ point, dipole correction) then relaxed it for up to 12 steps, towards 0.12 eV/Å. Atoms tagged 0 stayed where the potentials put them, and those tagged 2 moved as one body. The undoped stacks' and crystalline oxides' values were calculated beforehand in the DFT code, with the same PAW files. A threshold shift is the vacuum step of a blank, which is the same stack with a layer of HfO₂, less this stack's.", "check_against_measurements": "This method missed its check: for six elements, differences between mean shifts were 0.32 V off, where 0.25 was allowed and predicting no change gives 0.44. That supports a large change's direction, and not its size. The other quantities are unchecked. Measured with Al alone, in other stacks: +40 mV for each 10¹⁴/cm² (Suarez-Segovia et al., IEEE Electron Device Letters), and +0.12 V for 0.56 nm of its oxide (Zheng et al., IEEE Transactions on Electron Devices, 2022). No measured shift was compared for Zr.", "limits": "There is no silicon channel, gate metal or fixed charge, and the layer was put at the interface by hand. The potentials have no explicit long-range electrostatics. PET-MAD's energies favour large dipoles more than r²SCAN's do, so it probably exaggerates differences between layers. The slab's free faces can set its gap. The melt's height is fixed by an assumed volume for each oxide, which the added thickness mostly repeats.", "note": "This is one small glass. Its step scatters from glass to glass by 0.6 to 1.2 V, depending on the layer, so only the mean of many is a prediction. A state's shares are as the DFT code divides it among the atoms, and another division would give other shares.", "zero_of_the_shifts": "The blank only adds HfO₂ to HfO₂, which should shift nothing, yet its vacuum step lies 0.26 ± 0.05 V from that of the stack with no layer, for an unknown cause. So the zero of these shifts is unsure by about that much, and those from the blank were mostly more negative than the measured ones.", "threshold_shift_of_all_cells_V": {"mean": 0.092, "standard_error": 0.076, "cells": 128, "mean_from_the_stack_with_no_layer": 0.357}, "r2SCAN": {"vacuum_step_hafnia_less_silica_eV": -1.537, "slab_gap_eV": 4.118, "highest_filled_state_shares": {"O": 0.96, "Si": 0.02, "Hf": 0.01, "Zr": 0.01, "Al": 0.01}, "lowest_empty_state_shares": {"O": 0.4, "Si": 0.0, "Hf": 0.59, "Zr": 0.01, "Al": 0.0}, "threshold_shift_V": 0.99, "largest_force_left_eV_per_angstrom": 0.105, "dopants": {"Al": {"effective_coordination_number": 4.16, "oxygen_bond_angstrom": 1.79, "share_of_its_oxygens_on_Si": 0.35, "share_of_its_oxygens_on_Hf": 0.53}, "Zr": {"effective_coordination_number": 5.56, "oxygen_bond_angstrom": 2.097, "share_of_its_oxygens_on_Si": 0.25, "share_of_its_oxygens_on_Hf": 0.65}}, "Si_O_Si_bridges": 42, "oxygens_on_one_Si": 11, "O_O_bonds": 0}, "structure_from_the_learned_potentials": {"cell_angstrom": [10.5, 10.5, 29.0], "elements": "O O Si Si O O O O O Si O O O Si Si Si O O Si O Si O O Si O Si O Si O O O O O O O Si Si O Si O Si Si Si O O O Si Si O Si O O O O Si O O Si O O O O O O Si O O O O O Si O Hf O O O O Hf Hf Hf O O O O O Hf O Hf O Hf O O O O Hf Hf O O Hf O O O Hf Hf Hf O O O O Hf O O Hf O O Hf Hf O O O O O O O O Hf O Hf O O O O Hf O O O Hf Hf O Hf O O Hf O O O O O O O O O Zr Zr Al Al Zr Al Zr Al O O O O O O", "tags": "0101110001010011111010110011101101100000001000010100000110111011010100112212122211112121211122221212111212221122211211221221111211121221222112121111111111111111111111", "positions_angstrom": [[4.548, 9.423, 6.308], [9.885, 3.545, 9.333], [1.286, 8.733, 8.917], [0.724, 2.709, 9.7], [2.527, 4.249, 15.708], [3.656, 1.996, 11.009], [8.358, 1.677, 8.478], [8.595, 7.397, 7.771], [8.01, 4.345, 7.583], [4.632, 5.463, 10.062], [7.079, 8.586, 5.818], [0.874, 1.987, 11.178], [4.397, 6.359, 8.695], [4.321, 5.8, 7.198], [4.942, 9.226, 13.098], [2.308, 2.806, 11.472], [7.376, 7.525, 12.081], [8.382, 8.195, 14.473], [9.753, 7.496, 14.051], [0.946, 1.65, 8.46], [9.392, 7.345, 9.151], [2.76, 8.645, 8.229], [5.917, 1.432, 9.711], [2.605, 3.01, 14.591], [8.089, 6.135, 5.592], [7.242, 4.876, 6.239], [2.239, 7.934, 12.042], [4.554, 2.34, 9.702], [6.407, 9.814, 13.26], [6.336, 0.711, 5.336], [4.843, 7.498, 12.529], [3.447, 5.775, 11.135], [6.229, 2.314, 7.375], [6.362, 5.587, 13.65], [2.853, 6.082, 13.752], [0.662, 1.818, 6.849], [0.393, 9.435, 6.242], [3.767, 2.085, 8.31], [6.037, 2.273, 5.778], [2.039, 2.406, 6.273], [8.977, 3.139, 8.047], [6.831, 1.205, 8.376], [2.349, 9.518, 11.707], [0.237, 0.528, 5.943], [6.647, 10.227, 7.755], [4.456, 2.57, 5.637], [3.451, 2.866, 6.892], [8.782, 7.349, 11.354], [1.895, 8.942, 5.8], [3.237, 6.755, 12.399], [9.952, 2.892, 6.764], [6.951, 3.549, 5.266], [3.434, 4.455, 7.175], [9.718, 8.455, 5.649], [8.378, 7.651, 6.184], [4.875, 3.924, 9.698], [1.969, 3.734, 10.103], [3.227, 8.516, 6.655], [9.053, 8.549, 10.257], [10.136, 6.276, 15.049], [1.587, 10.455, 12.732], [3.613, 6.975, 6.328], [9.125, 0.39, 14.28], [5.973, 5.802, 10.908], [6.135, 9.835, 6.258], [8.873, 6.183, 10.191], [0.512, 7.299, 9.094], [9.886, 7.111, 12.494], [0.296, 9.447, 7.855], [5.799, 5.492, 6.632], [6.198, 6.484, 12.344], [1.637, 9.597, 10.244], [1.368, 0.099, 22.204], [5.203, 8.853, 21.725], [3.237, 5.349, 18.246], [10.5, 0.103, 23.677], [1.147, 7.011, 19.973], [9.205, 1.849, 23.304], [1.368, 7.099, 22.203], [9.205, 8.847, 23.307], [3.652, 3.505, 19.853], [3.673, 2.189, 17.721], [4.428, 0.175, 16.574], [9.71, 6.795, 17.629], [5.248, 7.102, 23.683], [7.606, 6.862, 18.44], [8.06, 0.099, 23.732], [4.826, 5.272, 19.661], [2.48, 1.849, 21.92], [10.222, 5.52, 19.543], [6.257, 3.504, 19.93], [9.342, 9.406, 17.663], [0.001, 7.102, 23.678], [8.06, 3.6, 23.731], [3.953, 8.848, 23.308], [6.617, 7.099, 22.209], [6.603, 8.834, 18.329], [10.453, 5.355, 21.72], [2.716, 0.168, 17.662], [7.728, 1.849, 21.921], [3.792, 0.085, 19.491], [9.043, 7.335, 19.914], [7.301, 3.521, 17.994], [1.368, 3.599, 22.203], [5.085, 8.898, 19.666], [8.06, 7.098, 23.734], [5.249, 0.101, 23.682], [7.729, 5.35, 21.92], [8.989, 0.067, 19.833], [4.906, 1.836, 19.603], [7.731, 8.848, 21.921], [5.249, 3.601, 23.683], [3.952, 5.348, 23.309], [4.552, 6.481, 15.886], [0.838, 3.629, 19.974], [3.953, 1.848, 23.31], [7.682, 0.128, 18.203], [3.909, 7.157, 19.961], [10.454, 8.853, 21.72], [5.202, 5.354, 21.726], [3.963, 8.6, 17.839], [10.5, 3.6, 23.676], [2.808, 3.6, 23.731], [1.263, 2.147, 14.85], [1.265, 1.695, 18.141], [10.356, 1.673, 19.596], [6.357, 7.02, 20.088], [6.618, 0.098, 22.21], [6.324, 0.168, 20.055], [8.75, 2.069, 18.299], [1.892, 7.033, 16.507], [2.808, 0.099, 23.732], [2.561, 7.232, 18.471], [10.453, 1.854, 21.718], [2.482, 8.849, 21.917], [1.006, 0.094, 20.158], [9.204, 5.349, 23.305], [6.616, 3.6, 22.209], [5.202, 1.854, 21.725], [2.201, 3.567, 18.241], [1.361, 8.92, 18.277], [2.807, 7.099, 23.73], [10.231, 8.965, 19.616], [2.48, 5.349, 21.919], [6.935, 7.196, 16.475], [8.424, 4.905, 19.113], [1.398, 10.168, 16.14], [6.196, 1.649, 17.94], [7.0, 10.087, 16.08], [3.965, 9.828, 11.948], [5.938, 3.468, 16.315], [2.5, 3.378, 12.958], [6.247, 5.436, 15.692], [5.378, 8.739, 16.273], [7.746, 9.848, 14.453], [9.831, 5.388, 16.521], [0.562, 0.36, 14.351], [2.903, 5.977, 15.473], [0.293, 8.406, 16.498], [4.896, 1.952, 16.368], [0.476, 4.647, 17.7], [6.109, 5.37, 18.087], [8.23, 4.658, 16.464], [0.377, 8.623, 14.459], [4.352, 8.93, 14.556], [3.979, 2.243, 14.882]]}, "structure_after_r2SCAN": {"cell_angstrom": [10.5, 10.5, 29.0], "elements": "O O Si Si O O O O O Si O O O Si Si Si O O Si O Si O O Si O Si O Si O O O O O O O Si Si O Si O Si Si Si O O O Si Si O Si O O O O Si O O Si O O O O O O Si O O O O O Si O Hf O O O O Hf Hf Hf O O O O O Hf O Hf O Hf O O O O Hf Hf O O Hf O O O Hf Hf Hf O O O O Hf O O Hf O O Hf Hf O O O O O O O O Hf O Hf O O O O Hf O O O Hf Hf O Hf O O Hf O O O O O O O O O Zr Zr Al Al Zr Al Zr Al O O O O O O", "tags": "0101110001010011111010110011101101100000001000010100000110111011010100112212122211112121211122221212111212221122211211221221111211121221222112121111111111111111111111", "positions_angstrom": [[4.548, 9.423, 6.308], [9.866, 3.539, 9.344], [1.286, 8.733, 8.917], [0.694, 2.688, 9.696], [2.154, 4.208, 15.61], [3.648, 2.008, 11.02], [8.358, 1.677, 8.478], [8.595, 7.397, 7.771], [8.01, 4.345, 7.583], [4.548, 5.452, 10.065], [7.079, 8.586, 5.818], [0.859, 1.914, 11.142], [4.397, 6.359, 8.695], [4.321, 5.8, 7.198], [4.647, 9.215, 13.128], [2.263, 2.764, 11.455], [7.176, 7.561, 12.026], [8.059, 8.13, 14.542], [9.403, 7.394, 14.074], [0.946, 1.65, 8.46], [9.384, 7.336, 9.162], [2.76, 8.645, 8.229], [5.914, 1.442, 9.71], [2.262, 2.942, 14.558], [8.089, 6.135, 5.592], [7.242, 4.876, 6.239], [2.016, 7.882, 11.937], [4.544, 2.34, 9.706], [6.114, 9.776, 13.294], [6.336, 0.711, 5.336], [4.608, 7.517, 12.518], [3.32, 5.751, 11.099], [6.229, 2.314, 7.375], [6.097, 5.675, 13.721], [2.578, 6.086, 13.702], [0.662, 1.818, 6.849], [0.393, 9.435, 6.242], [3.767, 2.085, 8.31], [6.037, 2.273, 5.778], [2.039, 2.406, 6.273], [8.977, 3.139, 8.047], [6.831, 1.205, 8.376], [2.085, 9.49, 11.726], [0.237, 0.528, 5.943], [6.647, 10.227, 7.755], [4.456, 2.57, 5.637], [3.451, 2.866, 6.892], [8.593, 7.307, 11.323], [1.895, 8.942, 5.8], [3.018, 6.725, 12.349], [9.952, 2.892, 6.764], [6.951, 3.549, 5.266], [3.434, 4.455, 7.175], [9.718, 8.455, 5.649], [8.378, 7.651, 6.184], [4.838, 3.927, 9.69], [1.927, 3.714, 10.11], [3.227, 8.516, 6.655], [9.004, 8.516, 10.284], [9.71, 6.176, 15.102], [1.198, 10.311, 12.746], [3.613, 6.975, 6.328], [8.759, 0.316, 14.406], [5.834, 5.785, 10.981], [6.135, 9.835, 6.258], [8.773, 6.166, 10.149], [0.512, 7.299, 9.094], [9.592, 6.972, 12.539], [0.296, 9.447, 7.855], [5.799, 5.492, 6.632], [5.998, 6.537, 12.384], [1.536, 9.648, 10.213], [0.771, -0.028, 22.243], [4.606, 8.726, 21.764], [2.74, 5.212, 18.277], [9.902, -0.024, 23.716], [0.598, 6.892, 20.006], [8.608, 1.722, 23.344], [0.77, 6.972, 22.242], [8.608, 8.721, 23.346], [3.103, 3.382, 19.931], [3.159, 2.081, 17.772], [3.938, 0.047, 16.66], [9.227, 6.692, 17.675], [4.651, 6.975, 23.722], [7.084, 6.754, 18.483], [7.463, -0.028, 23.772], [4.303, 5.165, 19.685], [1.883, 1.722, 21.96], [9.686, 5.402, 19.59], [5.708, 3.393, 19.953], [8.83, 9.286, 17.695], [-0.597, 6.975, 23.717], [7.462, 3.473, 23.77], [3.355, 8.721, 23.347], [6.019, 6.972, 22.248], [6.059, 8.724, 18.371], [9.856, 5.228, 21.759], [2.201, 0.052, 17.713], [7.131, 1.723, 21.96], [3.242, -0.03, 19.544], [8.491, 7.214, 19.956], [6.788, 3.414, 18.023], [0.77, 3.472, 22.243], [4.527, 8.776, 19.703], [7.462, 6.972, 23.773], [4.651, -0.026, 23.721], [7.132, 5.223, 21.959], [8.441, -0.071, 19.862], [4.37, 1.711, 19.646], [7.133, 8.722, 21.96], [4.651, 3.474, 23.722], [3.355, 5.222, 23.348], [4.11, 6.454, 15.914], [0.28, 3.497, 20.031], [3.356, 1.721, 23.349], [7.164, 0.005, 18.226], [3.348, 7.035, 19.997], [9.856, 8.727, 21.76], [4.605, 5.227, 21.765], [3.433, 8.464, 17.888], [9.902, 3.474, 23.715], [2.21, 3.473, 23.77], [0.887, 2.103, 14.722], [0.748, 1.577, 18.208], [9.806, 1.541, 19.634], [5.795, 6.896, 20.119], [6.02, -0.029, 22.249], [5.758, 0.052, 20.1], [8.221, 1.949, 18.336], [1.431, 6.932, 16.498], [2.211, -0.028, 23.771], [2.028, 7.089, 18.488], [9.856, 1.727, 21.758], [1.884, 8.723, 21.956], [0.448, -0.039, 20.192], [8.607, 5.222, 23.345], [6.019, 3.473, 22.248], [4.604, 1.728, 21.764], [1.69, 3.439, 18.353], [0.839, 8.791, 18.301], [2.21, 6.972, 23.77], [9.699, 8.83, 19.638], [1.883, 5.223, 21.958], [6.493, 7.107, 16.509], [7.893, 4.796, 19.149], [0.909, 10.091, 16.188], [5.675, 1.536, 17.976], [6.545, 9.982, 16.129], [3.667, 9.86, 12.021], [5.462, 3.376, 16.356], [2.356, 3.34, 12.943], [5.803, 5.361, 15.734], [4.885, 8.627, 16.335], [7.38, 9.768, 14.545], [9.359, 5.292, 16.566], [0.198, 0.278, 14.372], [2.478, 5.934, 15.426], [-0.211, 8.302, 16.518], [4.42, 1.837, 16.442], [-0.005, 4.543, 17.749], [5.592, 5.278, 18.102], [7.748, 4.578, 16.52], [0.038, 8.504, 14.487], [4.013, 8.899, 14.561], [3.562, 2.088, 14.933]]}, "run_times": ["melt and quench of 2 cells with the learned potential PET-MAD, 64 runs (166 atoms): 2,160 to 4,729 s each on 4 vCPUs (Intel Xeon).", "r²SCAN relaxation, 128 runs (166 atoms): 83 to 837 s each on 16 vCPUs (AMD EPYC, Intel Xeon).", "HSE06 single point, 4 runs (166 atoms): 379 to 714 s each on 16 vCPUs (AMD EPYC, Intel Xeon)."]}